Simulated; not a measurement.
{"conductor": "Ag (fcc)", "boundary": "Σ21 (4-21)[11-2] symmetric tilt boundary", "disorientation_deg": 44.4, "series": ["The resistance of grain boundaries in Ag (fcc): symmetric tilt about [11-2]", "The resistance of the Σ21 (4-21)[11-2] symmetric tilt boundary in cubic conductors"], "method": "Landauer transmission at zero bias between two semi-infinite perfect crystals, from plane-wave PAW DFT in our DFT code, in r²SCAN, PBEsol and LAK (the meta-GGA of Lebeda, Aschebrock and Kümmel), all on one structure. The junction's potential comes from a slab of 107 atoms, with about 15 Å or more of each crystal, k-points that span 38 Å or more, a Gaussian smearing of 0.1 eV and no search for lower electronic states. Each crystal's potential comes from a bulk run of its own. The plane waves fade out smoothly around 420 eV in r²SCAN, 330 eV in PBEsol and 570 eV in LAK. The conductance per area, G, is averaged over the electrons' energies at 300 K, with the atoms at rest, and is summed over 2,615 inequivalent k-points in r²SCAN, which the program refined. With G₁ and G₂ the perfect crystals' ballistic conductances, the specific resistance is 1/G − (1/G₁ + 1/G₂)/2, a formula that takes the arriving electrons' directions to be randomised. 1 fΩ m² is 10⁻¹⁵ Ω m². In r²SCAN, PBEsol and LAK we left out the program's second self-consistent run, at 300 K and on refined k-points.", "structure_found_by": "The clean boundary is flat, ordered and at 0 K. 3,589 trials on interatomic potentials, ranked by the learned potential PET-MAD, proposed its forms. r²SCAN relaxed the best in a periodic bicrystal, whose boundaries are about 12 Å apart, and this is the lowest that ended soundly, or the simplest that ties with it. It was then set between two perfect crystals at r²SCAN's lattice, which were held at the offset of that bicrystal's grains, and r²SCAN relaxed the 19 Å between them again, in a slab with about 7 Å or more of each.", "tests": "On 15 ordered grain boundaries in 11 conductors, 25 Å of each crystal in the slab changed the resistance by at most 0.5%. Relaxing a region about 10 Å thicker around each of those boundaries changed its resistance by at most 2%. As a second code, SIESTA with TBtrans repeated 200 of our smaller ordered boundaries in PBEsol, on the same structures and by the same formula. Of those, 95 had a guest, and 183 were drawn at random. It gave no result on 2 more. Our DFT code's whole resistance differed from SIESTA's by a median 1.3%, and by at most 20%.", "lab_check": "This method missed its lab check. As a share of what measured polycrystals show for each boundary crossed, which is itself uncertain by up to twofold, the median resistance of clean coincidence boundaries was about 90% in Al, 20% in Cu and 20% in Ni. Against less certain measurements it was about 50% in Au and 80% in Mo. Aluminium's coherent twin resisted 9 times as much as in its one measurement, in each of two programs. Earlier studies by this method missed too, as real boundaries in bulk metals resisted more than the calculated ones.", "results": {"r²SCAN": {"specific_resistance_fOhm_m2": 0.105, "conductance_per_fOhm_m2": 0.8071, "perfect_crystal's_ballistic_conductance_per_fOhm_m2": 0.882, "percent_of_channels_reflected": 8.51, "program's_estimate_of_the_k_sum's_error_in_the_conductance_percent": 0.2}, "PBEsol": {"specific_resistance_fOhm_m2": 0.113, "conductance_per_fOhm_m2": 0.7999, "perfect_crystal's_ballistic_conductance_per_fOhm_m2": 0.879, "percent_of_channels_reflected": 9.02, "program's_estimate_of_the_k_sum's_error_in_the_conductance_percent": 0.2}, "LAK": {"specific_resistance_fOhm_m2": 0.102, "conductance_per_fOhm_m2": 0.8093, "perfect_crystal's_ballistic_conductance_per_fOhm_m2": 0.882, "percent_of_channels_reflected": 8.28, "program's_estimate_of_the_k_sum's_error_in_the_conductance_percent": 0.1}}, "range_across_methods_as_percent_of_their_mean": 9.8, "resistivity_that_one_such_boundary_across_a_line_every_10_nm_would_add_uOhm_cm": {"r²SCAN": 1.05, "PBEsol": 1.13, "LAK": 1.02}, "copper_calculated_likewise": {"boundary": "Σ21 (4-21)[11-2] symmetric tilt boundary", "specific_resistance_fOhm_m2": {"r²SCAN": 0.105, "PBEsol": 0.104, "LAK": 0.108}, "this_boundary's_over_that": {"r²SCAN": 1.0, "PBEsol": 1.1, "LAK": 0.94}}, "the_boundary": {"about": "In r²SCAN, for the clean boundary in the periodic bicrystal. A bond joins atoms within 3.5 Å. An atom is disturbed if its neighbours lie, as a root mean square, over a tenth of the shortest bond from their places in either grain.", "lattice_constants_A": [4.105, 4.105, 4.105], "energy_J_m2": 0.502, "excess_volume_A3_per_A2": 0.28, "repeat's_area_A2": 38.6, "the_boundary's_plane_is": "a mirror", "disturbed_atoms_per_nm2": 23.3, "net_bonds_missing_per_nm2": 7.8, "shortest_distances_A": {"bicrystal": {"Ag–Ag": 2.65}, "bulk": {"Ag–Ag": 2.9}}}, "its_electrons": {"method": "r²SCAN", "percent_reflected_at_0.15_eV_below_the_Fermi_level_at_it_and_0.15_eV_above": [7.7, 8.5, 9.5], "least_and_most_Bader_charge_e": {"between_the_crystals": {"Ag": [-0.04, 0.04]}, "in_the_lower_crystal": {"Ag": 0.0}}}, "structure": {"repeat_in_the_plane_A": [[5.0276, 0.0, 0.0], [0.0, 7.6798, 0.0]], "lower_crystal": {"fills_the_heights_below_A": 3.051, "vectors_A": [[-5.0276, 0.0, 0.0], [0.0, -7.6798, 0.0], [0.8379, -2.7428, 0.4479]], "atoms_A": [["Ag", 4.609, 1.371, 5.962]]}, "atoms_between_A": [["Ag", 4.607, 2.474, 3.261], ["Ag", 0.424, 7.402, 3.715], ["Ag", 1.251, 4.662, 4.174], ["Ag", 2.089, 1.931, 4.598], ["Ag", 2.943, 6.848, 5.068], ["Ag", 3.759, 4.111, 5.526], ["Ag", 4.602, 1.387, 5.92], ["Ag", 0.436, 6.296, 6.408], ["Ag", 1.237, 3.551, 6.882], ["Ag", 2.088, 0.847, 7.252], ["Ag", 2.961, 5.742, 7.779], ["Ag", 3.738, 3.011, 8.24], ["Ag", 4.607, 0.325, 8.542], ["Ag", 0.466, 5.153, 9.105], ["Ag", 1.212, 2.491, 9.666], ["Ag", 2.078, 7.48, 9.863], ["Ag", 2.954, 4.573, 10.512], ["Ag", 3.759, 1.92, 10.966], ["Ag", 4.575, 6.858, 11.05], ["Ag", 0.212, 4.13, 12.372], ["Ag", 2.031, 6.362, 12.372], ["Ag", 1.233, 1.414, 12.372], ["Ag", 4.575, 6.858, 13.695], ["Ag", 3.759, 1.92, 13.778], ["Ag", 2.954, 4.573, 14.232], ["Ag", 2.078, 7.48, 14.882], ["Ag", 1.212, 2.491, 15.078], ["Ag", 0.466, 5.153, 15.64], ["Ag", 4.607, 0.325, 16.202], ["Ag", 3.738, 3.011, 16.505], ["Ag", 2.961, 5.742, 16.966], ["Ag", 2.088, 0.847, 17.493], ["Ag", 1.237, 3.551, 17.863], ["Ag", 0.436, 6.296, 18.336], ["Ag", 4.602, 1.387, 18.825], ["Ag", 3.759, 4.111, 19.219], ["Ag", 2.943, 6.848, 19.677], ["Ag", 2.089, 1.931, 20.147], ["Ag", 1.251, 4.662, 20.57], ["Ag", 0.424, 7.402, 21.029], ["Ag", 4.607, 2.474, 21.484]], "upper_crystal": {"fills_the_heights_above_A": 21.694, "vectors_A": [[5.0276, 0.0, 0.0], [0.0, 7.6798, 0.0], [-0.8379, 2.7428, 0.4479]], "atoms_A": [["Ag", 0.419, 6.308, 18.335]]}}, "run_times": ["r²SCAN relaxation between two leads, in our DFT code (73 atoms): 108 s on 32 vCPUs (Intel Xeon).", "r²SCAN transmission in our DFT code (107 atoms): 2,493 s on 32 vCPUs (AMD EPYC).", "PBEsol transmission in our DFT code (107 atoms): 1,628 s on 32 vCPUs (AMD EPYC).", "LAK transmission in our DFT code (107 atoms): 3,177 s on 32 vCPUs (AMD EPYC)."]}